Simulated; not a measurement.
{"series": "Permittivity and gap: rutile TiO₂ with n times 1 Hf for Ti, in the lowest arrangement found, stress-free", "what_changes": "the share", "about": "These values are gathered from the members' own records, and the series may have further members that aren't given here. A pair of members is compared in the methods that have both. The methods disagree on it if two put it in opposite orders, each by more than any stated margin, and it's otherwise too close to tell if one is within that margin. Signs are counted likewise. A percentage is null where the mean size is within the margin. Agreement between methods doesn't show that they're right.", "quantities": [{"quantity": "1000 over the mean static permittivity", "methods_and_checks": [{"for": ["n = 0"], "about": "DFT in VASP at 0 K, in small ordered cells, from structures that the learned potential PET-MAD proposed. Each functional has its own relaxations. A ferroelectric cell's permittivity is that of one frozen domain. So a dopant or strain that makes it more polar can lower it here, and yet raise it at room temperature, by bringing the Curie point nearer. No such permittivity has a check against measurements. Of the checks against measurements that bear on such cells, r²SCAN+rVV10 passed 1 and missed 2, as the members' records say. Undoped rutile TiO₂ is much too soft here. Its permittivity in r²SCAN+rVV10 is about 270 along a and 440 along c, against a measured 90 and 167 at room temperature, and 115 and 251 at 4 K (Samara and Peercy). So it probably turns polar too readily with strain or dopants. In PBEsol even the stress-free crystal distorts, by its vibration at (½, ½, ¼), which the real one doesn't."}, {"for": ["n = 1 in 16 formula units, Ti₁₅HfO₃₂", "n = 1 in 8 formula units, Ti₇HfO₁₆"], "about": "DFT in VASP at 0 K, in small ordered cells, from structures that the learned potential PET-MAD proposed. Each functional has its own relaxations. A ferroelectric cell's permittivity is that of one frozen domain. So a dopant or strain that makes it more polar can lower it here, and yet raise it at room temperature, by bringing the Curie point nearer. No such permittivity has a check against measurements. Of the checks against measurements that bear on such cells, r²SCAN+rVV10 passed 1 and missed 3, as the members' records say. It missed the check of changes with doping and alloying. A doped cell is one arrangement in one shape of cell, either of which can decide the sign of a change. Undoped rutile TiO₂ is much too soft here. Its permittivity in r²SCAN+rVV10 is about 270 along a and 440 along c, against a measured 90 and 167 at room temperature, and 115 and 251 at 4 K (Samara and Peercy). So it probably turns polar too readily with strain or dopants. In PBEsol even the stress-free crystal distorts, by its vibration at (½, ½, ¼), which the real one doesn't."}], "members": [{"member": "n = 0", "note": "Its own record lists a doubt.", "LDA": 4.1}, {"member": "n = 1 in 16 formula units, Ti₁₅HfO₃₂", "note": "By formal charges, its ions' shifts give a polarisation in µC/cm² of 0 in r²SCAN+rVV10, 8.3 in PBEsol and 0 in the LDA. Its own record lists a doubt.", "LDA": 2.8}, {"member": "n = 1 in 8 formula units, Ti₇HfO₁₆", "LDA": 5.3}]}, {"quantity": "the permittivity between fields of ±1 MV/cm along the most polarisable axis", "methods_and_checks": [{"for": ["n = 0"], "about": "DFT in VASP at 0 K, in small ordered cells, from structures that the learned potential PET-MAD proposed. Each functional has its own relaxations. Of the checks against measurements that bear on such cells, r²SCAN+rVV10 passed none and missed 1, as the members' records say."}, {"for": ["n = 1 in 16 formula units, Ti₁₅HfO₃₂", "n = 1 in 8 formula units, Ti₇HfO₁₆"], "about": "DFT in VASP at 0 K, in small ordered cells, from structures that the learned potential PET-MAD proposed. Each functional has its own relaxations. Of the checks against measurements that bear on such cells, r²SCAN+rVV10 passed none and missed 1, as the members' records say. A doped cell is one arrangement in one shape of cell, either of which can decide the sign of a change."}], "members": [{"member": "n = 0", "note": "Its own record lists a doubt.", "LDA": 272.0}, {"member": "n = 1 in 16 formula units, Ti₁₅HfO₃₂", "note": "Its own record lists a doubt.", "LDA": 189.0}, {"member": "n = 1 in 8 formula units, Ti₇HfO₁₆", "LDA": 202.0}], "agreement": {"margin": 8.2, "all methods": {"on_each_member's_sign": {"agree": 3, "disagree": 0}, "on_each_pair's_order": {"agree": 2, "disagree": 1}}}}, {"quantity": "the gap, in eV", "methods_and_checks": [{"for": ["n = 0"], "about": "DFT in VASP at 0 K, in small ordered cells, from structures that the learned potential PET-MAD proposed. Each functional has its own relaxations, but for the hybrids and any G₀W₀, which are on the r²SCAN+rVV10 structures. Of the checks against measurements that bear on such cells, HSE06 passed 1 and missed none, as the members' records say."}, {"for": ["n = 1 in 16 formula units, Ti₁₅HfO₃₂", "n = 1 in 8 formula units, Ti₇HfO₁₆"], "about": "DFT in VASP at 0 K, in small ordered cells, from structures that the learned potential PET-MAD proposed. Each functional has its own relaxations, but for the hybrids and any G₀W₀, which are on the r²SCAN+rVV10 structures. Of the checks against measurements that bear on such cells, HSE06 passed 1 and missed none, as the members' records say. A doped cell is one arrangement in one shape of cell, either of which can decide the sign of a change."}], "members": [{"member": "n = 0", "note": "Its own record lists a doubt.", "LDA": 1.84, "HSE06": 3.4, "dielectric-dependent hybrid": 3.0, "G₀W₀": 3.56}, {"member": "n = 1 in 16 formula units, Ti₁₅HfO₃₂", "note": "Its own record lists a doubt.", "LDA": 1.87, "HSE06": 3.42, "dielectric-dependent hybrid": 3.06}, {"member": "n = 1 in 8 formula units, Ti₇HfO₁₆", "LDA": 1.94, "HSE06": 3.54, "dielectric-dependent hybrid": 3.23}], "agreement": {"margin": 0.02, "all methods": {"on_each_member's_sign": {"agree": 3, "disagree": 0}, "on_each_pair's_order": {"agree": 2, "disagree": 0, "too_close_to_tell": 1}}}}]}